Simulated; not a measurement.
{"formula": "MnNi6As", "space_group": "P4/mmm", "property": "magnetic moments under pressure", "method": {"name": "r²SCAN, from cells of slightly less and more volume with the shape and atoms relaxed, at 0 K", "program": "dft", "known_error": "In our tests of r²SCAN on three strongly magnetic metals, the net moment's fall with pressure was within 12% of the measured one in two of them, but three times too small in YFe₂, and in 29 crystals whose d ln m/d ln V was 1 or more, another meta-GGA found no magnetic order in half, and typically differed by a factor of two in the rest."}, "notes": ["The remaining notes are on the crystal's structure and ground state.", "r²SCAN can give a metal moments that are too large, or that the real one lacks, and can choose the wrong order."], "values": {"log_moment_slope_with_log_volume": 0.82, "hydrostatic_bulk_modulus_GPa": 190}, "structure": {"cell": {"a": 5.025, "c": 3.555}, "sites": [["Mn", "1a", 0, 0, 0], ["Ni", "2f", 0, 0.5, 0], ["Ni", "4k", 0.2493, 0.2493, 0.5], ["As", "1c", 0.5, 0.5, 0]], "relaxed_in": "r²SCAN", "starting_structure": "a calculated one from the Alexandria database"}, "ground_state": {"method": "r²SCAN", "program": "dft", "energy_above_hull_meV_per_atom": 32, "magnetic_order": "ferromagnetic"}, "notes_on_the_results": {"notes": ["With 2% less and more volume (steps of 0.02 in ln V), and the shape and atoms relaxed, in the same magnetic order, the pressure changes by +3.99 and −3.63 GPa, which is a bulk modulus of 190 GPa. Each 1% of volume changes a by 0.34% and c by 0.32%.", "The integral of the spin density's size, which is 1.02 μB per atom, changes by −1.72% when squeezed and by +1.56% when stretched, so d ln m/d ln V is 0.82. The net moment changes by −0.107 and +0.094 μB per formula unit."]}, "run_times": {"this_property": ["r²SCAN relaxation in a fixed cell, 5 runs (8 atoms, 980 k-points, spin-polarised): from 16 s (1 step) to 21 s (3 steps) on 16 vCPUs (AMD EPYC), summing to 93 s."]}}